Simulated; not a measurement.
{"formula": "LiNbAs2O7", "space_group": "P1", "property": "Bader charges", "method": {"name": "r²SCAN, with Bader's analysis of the density", "program": "our DFT code", "known_error": "In our tests on over 100 crystals, our DFT code's and VASP's mean charges of an element differed by 0.01 e in the median, and by about 0.3 e at most, in perchlorates, where our DFT code's match a calculation with all the electrons."}, "notes": ["Sites are numbered by element in the order of the structure's list, and are given only where an element's atoms differ by 0.05 e or more.", "A Bader charge is not an oxidation state: in a salt it's usually smaller, and in an alloy it also counts how the atoms share the space.", "Our own script averages the atoms' charges, and gives any maximum of the density on a bond between two like atoms of a non-metal or metalloid to those atoms.", "The remaining notes are on the crystal's structure and ground state.", "In a wide-gap oxide of Ti, V, Nb, Ta, Mo or W, the gap in r²SCAN is typically 0 to 15% below the measured edge of absorption, by our tests."], "values": {"mean_charges_e": {"Li": 0.92, "Nb": 2.85, "As": 2.37, "O": -1.22}, "charges_of_unlike_sites_e": {"As1": 2.86, "As2": 1.88, "O1": -1.26, "O2": -1.03, "O3": -1.22, "O4": -1.22, "O5": -1.28, "O6": -1.23, "O7": -1.27}, "mean_basin_volumes_Å3": {"Li": 3.6, "Nb": 9.5, "As": 11.9, "O": 15.5}}, "structure": {"cell": {"a": 5.055, "b": 5.184, "c": 6.157, "alpha": 109.6, "beta": 100.72, "gamma": 98.46}, "sites": [["Li", "1a", 0, 0, 0], ["Nb", "1a", 0.6222, 0.1454, 0.419], ["As", "1a", 0.1133, 0.7412, 0.5537], ["As", "1a", 0.466, 0.5383, 0.96], ["O", "1a", 0.2137, 0.705, 0.8228], ["O", "1a", 0.3211, 0.1767, 0.2532], ["O", "1a", 0.3975, 0.8043, 0.4601], ["O", "1a", 0.6309, 0.4143, 0.732], ["O", "1a", 0.7106, 0.8586, 0.133], ["O", "1a", 0.8906, 0.4387, 0.3637], ["O", "1a", 0.9639, 0.0148, 0.636]], "relaxed_in": "r²SCAN", "starting_structure": "a calculated one from the Alexandria database"}, "ground_state": {"method": "r²SCAN", "program": "our DFT code", "energy_above_hull_meV_per_atom": 50, "magnetic_order": "none"}, "run_times": {"this_property": ["Our DFT code, r²SCAN single point with Bader charges (11 atoms, 280 k-points): 13 s on 16 vCPUs (Intel Xeon)."]}}